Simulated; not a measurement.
{"formula": "Ti6IrZn5", "space_group": "Cmmm", "property": "Bader charges", "method": {"name": "r²SCAN, with Bader's analysis of the density", "program": "our DFT code", "known_error": "In our tests on over 100 crystals, our DFT code's and VASP's mean charges of an element differed by 0.01 e in the median, and by about 0.3 e at most, in perchlorates, where our DFT code's match a calculation with all the electrons."}, "notes": ["Sites are numbered by element in the order of the structure's list, and are given only where an element's atoms differ by 0.05 e or more.", "A Bader charge is not an oxidation state: in a salt it's usually smaller, and in an alloy it also counts how the atoms share the space.", "Our own script averages the atoms' charges, and gives any maximum of the density on a bond between two like atoms of a non-metal or metalloid to those atoms.", "Electrons between the atoms, as in an electride, count as an atom's unless the density has a maximum there.", "The values leave out spin–orbit coupling."], "values": {"mean_charges_e": {"Ti": 1.21, "Ir": -2.41, "Zn": -0.97}, "charges_of_unlike_sites_e": {"Ti1": 1.26, "Ti2": 1.18, "Zn1": -0.93, "Zn2": -0.85, "Zn3": -1.11}, "mean_basin_volumes_Å3": {"Ti": 11.2, "Ir": 25.5, "Zn": 17.7}}, "structure": {"cell": {"a": 4.385, "b": 13.172, "c": 6.278}, "sites": [["Ti", "4k", 0, 0, 0.2508], ["Ti", "8n", 0, 0.3349, 0.248], ["Ir", "2b", 0.5, 0, 0], ["Zn", "2c", 0.5, 0, 0.5], ["Zn", "4i", 0, 0.1671, 0], ["Zn", "4j", 0, 0.1698, 0.5]], "relaxed_in": "r²SCAN", "starting_structure": "a calculated one from the Alexandria database"}, "ground_state": {"method": "r²SCAN", "program": "our DFT code", "energy_above_hull_meV_per_atom": 44, "magnetic_order": "none"}, "run_times": {"this_property": ["Our DFT code, r²SCAN single point with Bader charges (12 atoms, 480 k-points): 48 s on 4 vCPUs (AMD EPYC)."]}}